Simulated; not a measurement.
{"formula": "LaMgAu4Al2", "space_group": "R-3m", "property": "Mössbauer parameters", "of": {"nucleus": "197Au"}, "method": {"name": "r²SCAN", "program": "dft", "known_error": "Those of linear gold(I) were 11 to 38% too small, and those of square-planar gold(III) up to 1.9 mm/s off, most of all where the measured one is near zero."}, "notes": ["Spin–orbit coupling is left out, which can move the gradients at and beside Au. In our tests it moved some heavy elements' by next to nothing, and Bi's in Bi₂Se₃ by over half.", "The line was fitted to shifts from −1.47 to +2.45 mm/s, so one outside that range may be further off."], "caution": "Some of these results are doubtful; see the notes after them.", "values": {"sites": {"Au1": {"isomer_shift_mm_per_s": null, "quadrupole_splitting_mm_per_s": -0.1, "Vzz_1e21_V_per_m2": -0.95, "asymmetry": 0, "Vzz_axis": "along c (towards a neighbouring Al)"}, "Au2": {"isomer_shift_mm_per_s": null, "quadrupole_splitting_mm_per_s": 1.02, "Vzz_1e21_V_per_m2": 9.66, "asymmetry": 0, "Vzz_axis": "along c (towards a neighbouring Mg)"}}}, "structure": {"cell": {"a": 4.466, "c": 27.277}, "sites": [["La", "3a", 0, 0, 0], ["Mg", "3b", 0, 0, 0.5], ["Au", "6c", 0, 0, 0.1322], ["Au", "6c", 0, 0, 0.3999], ["Al", "6c", 0, 0, 0.2378]], "relaxed_in": "r²SCAN", "starting_structure": "a calculated one from the Alexandria database"}, "ground_state": {"method": "r²SCAN", "program": "dft", "energy_above_hull_meV_per_atom": 77, "magnetic_order": "none"}, "notes_on_the_results": {"notes": ["The parameters are for atoms at rest. Velocities are for the γ ray of 77.3 keV. The splitting has the sign of eQVzz, for the ground level's tabulated quadrupole moment Q of +547 mb (Stone, IAEA, INDC(NDS)-0833, 2021). A site's number counts its element's sites in the structure's order.", "At Au1 the isomer shift comes out as +3.38 mm/s.", "At Au1, a coarser mesh of k-points changes the quadrupole splitting by 0.01 mm/s.", "At Au2 the isomer shift comes out as +6.08 mm/s.", "By Löwdin's projections in the DFT code, Au1's d orbitals hold 9.70 electrons, and dxy + dx²−y² − (dxz + dyz)/2 − dz² is 0.00, with z along the axis of Vzz; Au2's d orbitals hold 9.61 electrons, and dxy + dx²−y² − (dxz + dyz)/2 − dz² is −0.04, with z along the axis of Vzz. These counts move charge from anions to cations, so they compare only between sites with like neighbours, and to about 0.03 electron. A positive imbalance makes Vzz more positive, but uneven p orbitals, which aren't counted, often outweigh it.", "The isomer shift is against a source in Pt, from the density at the nucleus by a straight line that is fitted to the measured shifts of 12 sites. It misses those by nearly a fifth of their range, so the shift isn't given as a value."]}, "run_times": {"this_property": ["r²SCAN single point with electric field gradients (8 atoms, 2,700 k-points): 2.4 min on 4 vCPUs (Intel Xeon).", "r²SCAN single point with electric field gradients on a coarser k-mesh as a check (8 atoms, 1,372 k-points): 47 s on 4 vCPUs (Intel Xeon).", "r²SCAN single point (8 atoms, 722 k-points): 27 s on 4 vCPUs (Intel Xeon).", "Together these used 15 vCPU-minutes."]}}